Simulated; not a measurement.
{"pair": "F–Fe", "atomic_numbers": [9, 26], "series": ["Short-range repulsion between F and another atom", "Short-range repulsion between Fe and another atom"], "about": "The energy of two neutral atoms as they're pushed together, over that of the separate atoms in the same method. It sets how an ion scatters and slows in plasma etching, sputtering and implantation. Each value is that of the lowest electronic state found with the nuclei at rest. A real collision can be too fast to stay in that state, and can eject electrons, and in a solid the neighbours change the last few eV.", "method": "All-electron calculations in PySCF, spin-unrestricted, with scalar relativity (spin-free X2C), Gaussian nuclei, density fitting and no spin–orbit coupling. The basis is Dyall's uncontracted all-electron triple-zeta one, to which we added even-tempered diffuse functions, and d and f functions in its gaps. It has no counterpoise correction. Of the functionals, r²SCAN is the main one, and only ωB97M-V has a term for dispersion.", "search": "At each distance r²SCAN searched the spins and the numbers of filled σ, π, δ and φ orbitals, in the like double-zeta basis, with real orbitals and the symmetry C2v. It moved one electron at a time, tried the neighbouring distances' configurations and orbitals, and tried opposite spins on the two atoms. The other methods ranked up to twelve of its configurations within 2 eV of its lowest, in that basis. Its own lowest few and each of theirs were then run in the triple-zeta basis, where each method gives its lowest. They all start from r²SCAN's orbitals, so they can miss a state that it puts higher or lacks, as where Hartree–Fock would part the two spins further, or slide into another of the same symmetry. No solution's stability was tested, so one may be a saddle point, and too high. For each free atom, up to eight within 2 eV were run in every method. A d-block atom was also run from every high-spin filling of its s and d orbitals, and of their hybrids. Under about 100 eV, Hartree–Fock then made a like search of its own for the pair, and gives the lower of its two results. MP2 and CCSD(T) weren't run on that search's states.", "correlated_methods": "CCSD(T) is unrestricted MP2 in the triple-zeta basis, plus the difference between CCSD(T) and MP2 in the double-zeta one, without its highest empty orbitals. For the pair it's the lowest over the configurations that are lowest in r²SCAN, ωB97M-V or MP2. A run with an amplitude over 0.6 has broken down, and isn't counted, for the pair or for an atom. CCSD(T) also needs the same Hartree–Fock determinant in both bases. So under 100 eV it isn't given where a jump in the difference between their MP2 correlation energies suggests otherwise, as at about 0.2% of points. MP2 and CCSD(T) correlate all 35 electrons.", "formulas": "ZBL, Kr–C and Molière aren't calculations of this pair. They're the general screened Coulomb formulas that simulators of sputtering and implantation use, with the last two on Firsov's screening length, as in SDTrimSP's manual (Mutzke et al., report IPP 2019-02).", "numerical_checks": "A sample of 89 pairs was searched again, about twice as widely. Atoms with open d shells are the hardest to search, and there is one such atom in 39 of those pairs, and two in 14. Of the sample's 1845 distances, the second search was over 0.05 eV lower at 5 (at worst by 0.08 eV, for Mg–La at 2.2 Å, or 4% of its energy of 2.11 eV), and the first at 4 (at worst by 0.12 eV, for Br–Zr at 2 Å, or 7.1% of its energy of -1.67 eV). At 24 test geometries of 12 pairs, a much finer grid, exact integrals on the same density, and dropping fewer nearly dependent functions each moved r²SCAN's repulsion by at most 0.004 eV, and at most 0.7%.", "lab_check": "This sort of pair hasn't been checked against measurements, which we have only for pairs of noble gases. Pairs of noble gases missed our check against 26 curves of 14 pairs, which were fitted to the scattering of fast beams between 1954 and 1974, and mostly come from one review (Leonas, Sov. Phys. Usp. 15, 266 (1973)). At the middles of those curves, from 0.4 to 78 eV, r²SCAN's closest approach is off by a mean 5.4% (the mark was 5%, the signed mean is +3.7% and the worst 13%), CCSD(T)'s by 5.4% and the ZBL formula's by 9.7%. In its changes between pairs, of a mean 0.61 Å, r²SCAN is off by 21% (the mark was a third), with the right sign in 219 of the 222 over 0.1 Å.", "free_atoms_in_r²SCAN": {"F": {"spin": 1, "highest_filled_level_eV": -10.77}, "Fe": {"spin": 4, "highest_filled_level_eV": -4.53}}, "energies_eV": [{"distance_Å": 0.125, "r²SCAN": 11313.7, "LDA": 11302.2, "PBE0": 11312.9, "ωB97M-V": 11316.2, "Hartree–Fock": 11320.8, "MP2": 11315.3, "CCSD(T)": 11315.9, "ZBL": 11173.0, "Kr–C": 11401.0, "Molière": 10912.1}, {"distance_Å": 0.15, "r²SCAN": 8183.9, "LDA": 8173.2, "PBE0": 8183.1, "ωB97M-V": 8186.4, "Hartree–Fock": 8190.0, "MP2": 8185.2, "CCSD(T)": 8185.9, "ZBL": 8119.4, "Kr–C": 8305.9, "Molière": 7961.9}, {"distance_Å": 0.2, "r²SCAN": 4645.8, "LDA": 4637.0, "PBE0": 4645.1, "ωB97M-V": 4647.7, "Hartree–Fock": 4649.1, "MP2": 4645.5, "CCSD(T)": 4646.2, "ZBL": 4710.6, "Kr–C": 4868.4, "Molière": 4692.1}, {"distance_Å": 0.25, "r²SCAN": 2882.2, "LDA": 2874.1, "PBE0": 2881.3, "ωB97M-V": 2883.4, "Hartree–Fock": 2884.2, "MP2": 2881.3, "CCSD(T)": 2881.9, "ZBL": 2965.6, "Kr–C": 3109.9, "Molière": 3033.8}, {"distance_Å": 0.3, "r²SCAN": 1922.7, "LDA": 1915.3, "PBE0": 1921.9, "ωB97M-V": 1923.9, "Hartree–Fock": 1925.1, "MP2": 1922.2, "CCSD(T)": 1922.6, "ZBL": 1971.9, "Kr–C": 2100.4, "Molière": 2090.1}, {"distance_Å": 0.35, "r²SCAN": 1345.6, "LDA": 1338.8, "PBE0": 1344.9, "ωB97M-V": 1346.8, "Hartree–Fock": 1348.7, "MP2": 1345.6, "CCSD(T)": 1346.1, "ZBL": 1365.0, "Kr–C": 1475.3, "Molière": 1507.1}, {"distance_Å": 0.4, "r²SCAN": 941.7, "LDA": 935.6, "PBE0": 941.3, "ωB97M-V": 943.1, "Hartree–Fock": 945.4, "MP2": 941.4, "CCSD(T)": 942.6, "ZBL": 975.0, "Kr–C": 1066.9, "Molière": 1123.8}, {"distance_Å": 0.45, "r²SCAN": 652.9, "LDA": 648.1, "PBE0": 652.5, "ωB97M-V": 654.1, "Hartree–Fock": 655.5, "MP2": 652.1, "CCSD(T)": 653.4, "ZBL": 714.3, "Kr–C": 789.6, "Molière": 859.3}, {"distance_Å": 0.5, "r²SCAN": 459.0, "LDA": 454.8, "PBE0": 458.7, "ωB97M-V": 460.0, "Hartree–Fock": 461.4, "MP2": 458.1, "CCSD(T)": 459.4, "ZBL": 534.4, "Kr–C": 595.5, "Molière": 669.7}, {"distance_Å": 0.6, "r²SCAN": 239.2, "LDA": 235.6, "PBE0": 239.1, "ωB97M-V": 240.1, "Hartree–Fock": 242.1, "MP2": 238.4, "CCSD(T)": 239.8, "ZBL": 314.4, "Kr–C": 354.5, "Molière": 423.7}, {"distance_Å": 0.7, "r²SCAN": 134.1, "LDA": 130.8, "PBE0": 134.2, "ωB97M-V": 134.9, "Hartree–Fock": 138.0, "MP2": 133.5, "CCSD(T)": 135.0, "ZBL": 194.8, "Kr–C": 221.3, "Molière": 278.3}, {"distance_Å": 0.8, "r²SCAN": 79.55, "LDA": 76.43, "PBE0": 79.79, "ωB97M-V": 80.4, "Hartree–Fock": 84.75, "MP2": 79.05, "CCSD(T)": 80.75, "ZBL": 125.3, "Kr–C": 143.4, "Molière": 187.4}, {"distance_Å": 0.9, "r²SCAN": 47.87, "LDA": 44.88, "PBE0": 48.28, "ωB97M-V": 48.8, "Hartree–Fock": 54.21, "MP2": 47.2, "CCSD(T)": 49.22, "ZBL": 83.08, "Kr–C": 95.74, "Molière": 128.4}, {"distance_Å": 1.0, "r²SCAN": 27.76, "LDA": 24.94, "PBE0": 28.25, "ωB97M-V": 28.7, "Hartree–Fock": 33.46, "MP2": 27.4, "CCSD(T)": 29.1, "ZBL": 56.38, "Kr–C": 65.43, "Molière": 89.2}, {"distance_Å": 1.1, "r²SCAN": 14.33, "LDA": 12.17, "PBE0": 14.84, "ωB97M-V": 15.1, "Hartree–Fock": 19.47, "MP2": 14.86, "CCSD(T)": 15.51, "ZBL": 39.02, "Kr–C": 45.56, "Molière": 62.62}, {"distance_Å": 1.2, "r²SCAN": 5.77, "LDA": 3.853, "PBE0": 6.325, "ωB97M-V": 6.511, "Hartree–Fock": 10.5, "MP2": 6.573, "CCSD(T)": 6.889, "ZBL": 27.45, "Kr–C": 32.2, "Molière": 44.33}, {"distance_Å": 1.3, "r²SCAN": 0.677, "LDA": -1.042, "PBE0": 1.228, "ωB97M-V": 1.341, "Hartree–Fock": 4.591, "MP2": 1.624, "CCSD(T)": 1.716, "ZBL": 19.61, "Kr–C": 23.04, "Molière": 31.6}, {"distance_Å": 1.4, "r²SCAN": -2.229, "LDA": -3.771, "PBE0": -1.727, "ωB97M-V": -1.674, "Hartree–Fock": 0.692, "MP2": -1.456, "CCSD(T)": -1.318, "ZBL": 14.19, "Kr–C": 16.65, "Molière": 22.67}, {"distance_Å": 1.5, "r²SCAN": -3.8, "LDA": -5.171, "PBE0": -3.36, "ωB97M-V": -3.351, "Hartree–Fock": -1.574, "MP2": -3.416, "CCSD(T)": -3.019, "ZBL": 10.4, "Kr–C": 12.13, "Molière": 16.34}], "closest_approach": {"about": "The turning point of a head-on collision with that energy in the centre-of-mass frame, by interpolating each method's energies.", "values": [{"energy_eV": 1, "distance_Å": {"r²SCAN": 1.292, "LDA": 1.251, "PBE0": 1.306, "ωB97M-V": 1.309, "Hartree–Fock": 1.39, "MP2": 1.317, "CCSD(T)": 1.319, "ZBL": 2.385, "Kr–C": 2.347, "Molière": 2.4}, "formulas'_errors_in_%_of_r²SCAN's_distance": {"ZBL": 84.7, "Kr–C": 81.7, "Molière": 85.8}, "of_the_methods_but_Hartree–Fock": {"spread_in_%_of_r²SCAN's_distance": 5.3, "against_ZBL": "all stop the atoms closer together"}}, {"energy_eV": 3, "distance_Å": {"r²SCAN": 1.248, "LDA": 1.214, "PBE0": 1.259, "ωB97M-V": 1.262, "Hartree–Fock": 1.335, "MP2": 1.267, "CCSD(T)": 1.27, "ZBL": 1.939, "Kr–C": 1.964, "Molière": 2.038}, "formulas'_errors_in_%_of_r²SCAN's_distance": {"ZBL": 55.4, "Kr–C": 57.4, "Molière": 63.3}, "of_the_methods_but_Hartree–Fock": {"spread_in_%_of_r²SCAN's_distance": 4.5, "against_ZBL": "all stop the atoms closer together"}}, {"energy_eV": 10, "distance_Å": {"r²SCAN": 1.144, "LDA": 1.122, "PBE0": 1.151, "ωB97M-V": 1.153, "Hartree–Fock": 1.207, "MP2": 1.153, "CCSD(T)": 1.158, "ZBL": 1.513, "Kr–C": 1.562, "Molière": 1.653}, "formulas'_errors_in_%_of_r²SCAN's_distance": {"ZBL": 32.2, "Kr–C": 36.5, "Molière": 44.4}, "of_the_methods_but_Hartree–Fock": {"spread_in_%_of_r²SCAN's_distance": 3.1, "against_ZBL": "all stop the atoms closer together"}}, {"energy_eV": 30, "distance_Å": {"r²SCAN": 0.987, "LDA": 0.97, "PBE0": 0.989, "ωB97M-V": 0.992, "Hartree–Fock": 1.021, "MP2": 0.984, "CCSD(T)": 0.995, "ZBL": 1.174, "Kr–C": 1.221, "Molière": 1.316}, "formulas'_errors_in_%_of_r²SCAN's_distance": {"ZBL": 19.0, "Kr–C": 23.7, "Molière": 33.3}, "of_the_methods_but_Hartree–Fock": {"spread_in_%_of_r²SCAN's_distance": 2.5, "against_ZBL": "all stop the atoms closer together"}}, {"energy_eV": 100, "distance_Å": {"r²SCAN": 0.755, "LDA": 0.749, "PBE0": 0.756, "ωB97M-V": 0.757, "Hartree–Fock": 0.765, "MP2": 0.754, "CCSD(T)": 0.758, "ZBL": 0.854, "Kr–C": 0.889, "Molière": 0.968}, "formulas'_errors_in_%_of_r²SCAN's_distance": {"ZBL": 13.1, "Kr–C": 17.7, "Molière": 28.2}, "of_the_methods_but_Hartree–Fock": {"spread_in_%_of_r²SCAN's_distance": 1.1, "against_ZBL": "all stop the atoms closer together"}}, {"energy_eV": 300, "distance_Å": {"r²SCAN": 0.564, "LDA": 0.562, "PBE0": 0.564, "ωB97M-V": 0.564, "Hartree–Fock": 0.565, "MP2": 0.563, "CCSD(T)": 0.564, "ZBL": 0.609, "Kr–C": 0.634, "Molière": 0.682}, "formulas'_errors_in_%_of_r²SCAN's_distance": {"ZBL": 8.1, "Kr–C": 12.5, "Molière": 20.9}, "of_the_methods_but_Hartree–Fock": {"spread_in_%_of_r²SCAN's_distance": 0.4, "against_ZBL": "all stop the atoms closer together"}}, {"energy_eV": 1000, "distance_Å": {"r²SCAN": 0.3916, "LDA": 0.3908, "PBE0": 0.3916, "ωB97M-V": 0.3918, "Hartree–Fock": 0.3922, "MP2": 0.3916, "CCSD(T)": 0.3918, "ZBL": 0.3961, "Kr–C": 0.4105, "Molière": 0.4212}, "formulas'_errors_in_%_of_r²SCAN's_distance": {"ZBL": 1.1, "Kr–C": 4.8, "Molière": 7.6}, "of_the_methods_but_Hartree–Fock": {"spread_in_%_of_r²SCAN's_distance": 0.3, "against_ZBL": "all stop the atoms closer together"}}, {"energy_eV": 3000, "distance_Å": {"r²SCAN": 0.2454, "LDA": 0.2451, "PBE0": 0.2454, "ωB97M-V": 0.2455, "Hartree–Fock": 0.2455, "MP2": 0.2454, "CCSD(T)": 0.2454, "ZBL": 0.2487, "Kr–C": 0.2543, "Molière": 0.2514}, "formulas'_errors_in_%_of_r²SCAN's_distance": {"ZBL": 1.3, "Kr–C": 3.6, "Molière": 2.4}, "of_the_methods_but_Hartree–Fock": {"spread_in_%_of_r²SCAN's_distance": 0.1, "against_ZBL": "all stop the atoms closer together"}}]}, "momentum_transfer_cross_section": {"about": "The classical scattering integral of 1 − cos θ over the impact area, at that energy in the centre-of-mass frame, by our own quadrature. A calculated curve counts only where it's positive, so the pair's attraction is left out. The nuclear stopping is the energy that the moving atom loses to one at rest, integrated over the impact area, and so is that area times half its loss in a head-on collision. It's for the elements' mean masses, and leaves out electronic stopping.", "values": [{"energy_eV": 100, "area_Å²": {"r²SCAN": 2.18, "LDA": 2.14, "PBE0": 2.19, "ωB97M-V": 2.2, "Hartree–Fock": 2.28, "MP2": 2.17, "CCSD(T)": 2.2, "ZBL": 2.81, "Kr–C": 3.05, "Molière": 3.61}, "formulas'_errors_in_%_of_r²SCAN's_area": {"ZBL": 28.8, "Kr–C": 39.8, "Molière": 65.2}, "nuclear_stopping": {"F on Fe": {"energy_in_the_laboratory_eV": 134, "eV_Å²": {"r²SCAN": 111.0, "ZBL": 143.0}}, "Fe on F": {"energy_in_the_laboratory_eV": 394, "eV_Å²": {"r²SCAN": 326.0, "ZBL": 420.0}}}}, {"energy_eV": 300, "area_Å²": {"r²SCAN": 1.24, "LDA": 1.23, "PBE0": 1.24, "ωB97M-V": 1.24, "Hartree–Fock": 1.25, "MP2": 1.23, "CCSD(T)": 1.24, "ZBL": 1.49, "Kr–C": 1.62, "Molière": 1.91}, "formulas'_errors_in_%_of_r²SCAN's_area": {"ZBL": 20.5, "Kr–C": 30.8, "Molière": 54.0}, "nuclear_stopping": {"F on Fe": {"energy_in_the_laboratory_eV": 402, "eV_Å²": {"r²SCAN": 189.0, "ZBL": 227.0}}, "Fe on F": {"energy_in_the_laboratory_eV": 1182, "eV_Å²": {"r²SCAN": 554.0, "ZBL": 668.0}}}}, {"energy_eV": 1000, "area_Å²": {"r²SCAN": 0.62, "LDA": 0.617, "PBE0": 0.619, "ωB97M-V": 0.62, "Hartree–Fock": 0.62, "MP2": 0.619, "CCSD(T)": 0.62, "ZBL": 0.667, "Kr–C": 0.72, "Molière": 0.795}, "formulas'_errors_in_%_of_r²SCAN's_area": {"ZBL": 7.6, "Kr–C": 16.2, "Molière": 28.3}, "nuclear_stopping": {"F on Fe": {"energy_in_the_laboratory_eV": 1340, "eV_Å²": {"r²SCAN": 315.0, "ZBL": 338.0}}, "Fe on F": {"energy_in_the_laboratory_eV": 3939, "eV_Å²": {"r²SCAN": 925.0, "ZBL": 995.0}}}}, {"energy_eV": 3000, "area_Å²": {"r²SCAN": 0.277, "LDA": 0.276, "PBE0": 0.277, "ωB97M-V": 0.277, "Hartree–Fock": 0.277, "MP2": 0.277, "CCSD(T)": 0.277, "ZBL": 0.283, "Kr–C": 0.3, "Molière": 0.305}, "formulas'_errors_in_%_of_r²SCAN's_area": {"ZBL": 2.0, "Kr–C": 8.3, "Molière": 10.0}, "nuclear_stopping": {"F on Fe": {"energy_in_the_laboratory_eV": 4021, "eV_Å²": {"r²SCAN": 422.0, "ZBL": 430.0}}, "Fe on F": {"energy_in_the_laboratory_eV": 11818, "eV_Å²": {"r²SCAN": 1240.0, "ZBL": 1270.0}}}}]}, "electronic_states": {"about": "In r²SCAN. The screening is the energy as a share of the bare nuclei's repulsion. The spin is the excess of electrons with one spin over those with the other, or 2S. Where S² is well over S(S + 1), the determinant mixes several spin states, and its spin needn't be the true ground state's. Other methods' spins are given where their lowest configuration's differs. A dipole is positive if the second atom's end is. The next configuration's energy is over the lowest's, and is given only where one that was run lies within 1 eV. It has to differ in its numbers of σ, π, δ or φ electrons, or of doubly filled orbitals.", "values": [{"distance_Å": 0.125, "screening": 0.42, "electrons": "16 σ, 15 π, 4 δ", "spin": 1, "S²": 0.79, "highest_filled_level_eV": -6.26, "dipole_D": -1.01, "starts_tried": 8}, {"distance_Å": 0.15, "screening": 0.364, "electrons": "17 σ, 14 π, 4 δ", "spin": 3, "S²": 3.75, "highest_filled_level_eV": -5.53, "dipole_D": -1.33, "next_configuration_eV": 0.78, "starts_tried": 12}, {"distance_Å": 0.2, "screening": 0.276, "electrons": "17 σ, 14 π, 4 δ", "spin": 3, "S²": 3.75, "highest_filled_level_eV": -5.19, "dipole_D": -0.65, "next_configuration_eV": 0.94, "starts_tried": 11}, {"distance_Å": 0.25, "screening": 0.214, "electrons": "16 σ, 15 π, 4 δ", "spin": 1, "S²": 0.77, "highest_filled_level_eV": -4.65, "dipole_D": 2.51, "spin_in_other_methods": {"Hartree–Fock": 3, "MP2": 3}, "next_configuration_eV": 0.0, "starts_tried": 9}, {"distance_Å": 0.3, "screening": 0.171, "electrons": "16 σ, 15 π, 4 δ", "spin": 1, "S²": 0.78, "highest_filled_level_eV": -4.91, "dipole_D": 2.03, "next_configuration_eV": 0.84, "starts_tried": 10}, {"distance_Å": 0.35, "screening": 0.14, "electrons": "16 σ, 15 π, 4 δ", "spin": 1, "S²": 0.79, "highest_filled_level_eV": -5.2, "dipole_D": 1.23, "starts_tried": 10}, {"distance_Å": 0.4, "screening": 0.112, "electrons": "17 σ, 14 π, 4 δ", "spin": 3, "S²": 3.76, "highest_filled_level_eV": -5.05, "dipole_D": 1.42, "spin_in_other_methods": {"LDA": 1, "ωB97M-V": 1, "CCSD(T)": 1}, "next_configuration_eV": 0.3, "starts_tried": 13}, {"distance_Å": 0.45, "screening": 0.0872, "electrons": "17 σ, 14 π, 4 δ", "spin": 3, "S²": 3.75, "highest_filled_level_eV": -4.9, "dipole_D": 0.73, "next_configuration_eV": 0.61, "starts_tried": 12}, {"distance_Å": 0.5, "screening": 0.0681, "electrons": "17 σ, 14 π, 4 δ", "spin": 3, "S²": 3.75, "highest_filled_level_eV": -4.93, "dipole_D": 0.19, "next_configuration_eV": 0.82, "starts_tried": 11}, {"distance_Å": 0.6, "screening": 0.0426, "electrons": "17 σ, 14 π, 4 δ", "spin": 3, "S²": 3.75, "highest_filled_level_eV": -4.89, "dipole_D": -0.8, "next_configuration_eV": 0.98, "starts_tried": 12}, {"distance_Å": 0.7, "screening": 0.0279, "electrons": "17 σ, 14 π, 4 δ", "spin": 3, "S²": 3.75, "highest_filled_level_eV": -4.71, "dipole_D": -1.58, "next_configuration_eV": 0.94, "starts_tried": 12}, {"distance_Å": 0.8, "screening": 0.0189, "electrons": "17 σ, 14 π, 4 δ", "spin": 3, "S²": 3.75, "highest_filled_level_eV": -4.42, "dipole_D": -2.07, "next_configuration_eV": 0.74, "starts_tried": 13}, {"distance_Å": 0.9, "screening": 0.0128, "electrons": "17 σ, 14 π, 4 δ", "spin": 3, "S²": 3.75, "highest_filled_level_eV": -4.14, "dipole_D": -2.16, "next_configuration_eV": 0.49, "starts_tried": 16}, {"distance_Å": 1.0, "screening": 0.00824, "electrons": "17 σ, 14 π, 4 δ", "spin": 3, "S²": 3.75, "highest_filled_level_eV": -3.82, "dipole_D": -1.77, "next_configuration_eV": 0.39, "starts_tried": 19}, {"distance_Å": 1.1, "screening": 0.00468, "electrons": "18 σ, 14 π, 3 δ", "spin": 3, "S²": 3.76, "highest_filled_level_eV": -4.49, "dipole_D": -1.15, "next_configuration_eV": 0.5, "starts_tried": 20}, {"distance_Å": 1.2, "screening": 0.00205, "electrons": "18 σ, 14 π, 3 δ", "spin": 3, "S²": 3.77, "highest_filled_level_eV": -4.58, "dipole_D": -0.16, "starts_tried": 19}, {"distance_Å": 1.3, "screening": 0.000261, "electrons": "18 σ, 14 π, 3 δ", "spin": 3, "S²": 3.8, "highest_filled_level_eV": -4.63, "dipole_D": 0.76, "spin_in_other_methods": {"Hartree–Fock": 5}, "next_configuration_eV": 0.93, "starts_tried": 19}, {"distance_Å": 1.4, "screening": -0.000926, "electrons": "18 σ, 14 π, 3 δ", "spin": 3, "S²": 3.9, "highest_filled_level_eV": -4.69, "dipole_D": 1.5, "spin_in_other_methods": {"Hartree–Fock": 5, "MP2": 5}, "next_configuration_eV": 0.44, "starts_tried": 16}, {"distance_Å": 1.5, "screening": -0.00169, "electrons": "18 σ, 14 π, 3 δ", "spin": 3, "S²": 4.06, "highest_filled_level_eV": -4.79, "dipole_D": 2.08, "spin_in_other_methods": {"Hartree–Fock": 5, "MP2": 5}, "next_configuration_eV": 0.1, "starts_tried": 19}]}, "convergence_with_the_basis": [{"distance_Å": 0.25, "r²SCAN_eV": {"double_zeta": 2915.5, "triple_zeta": 2882.2, "quadruple_zeta": 2881.0}, "triple_over_quadruple_in_%": 0.0}, {"distance_Å": 0.6, "r²SCAN_eV": {"double_zeta": 245.4, "triple_zeta": 239.2, "quadruple_zeta": 238.5}, "triple_over_quadruple_in_%": 0.3}, {"distance_Å": 1.0, "r²SCAN_eV": {"double_zeta": 28.27, "triple_zeta": 27.76, "quadruple_zeta": 27.73}, "triple_over_quadruple_in_%": 0.1}, {"distance_Å": 1.2, "r²SCAN_eV": {"double_zeta": 5.913, "triple_zeta": 5.77, "quadruple_zeta": 5.76}, "triple_over_quadruple_in_%": 0.2}], "against_VASP": {"about": "How close VASP's PAW files can come. These are other runs than those above: r²SCAN without spin and with Fermi smearing of 0.3 eV, for the pair and its atoms, so that both codes treat spin and occupations alike. The values are free energies. VASP had its PBE-made files, a cubic box of 11 Å and the stated cutoff. Its error is against PySCF with all electrons, and includes those of its frozen cores, its overlapping spheres, its cutoff and its box, and that of PySCF's basis. The box's reached 3.5% in tests with Cs, at 3 eV. VASP's error is given as a percentage only where the all-electron repulsion is over 3 eV. A null is a run that didn't converge or finish, as VASP's may not where its spheres overlap far.", "values": [{"distance_Å": 0.7, "all_electrons_eV": 131.2, "VASP_eV": {"F and Fe at 400 eV": 156.6, "F and Fe_pv at 400 eV": 202.9, "F_h_GW and Fe_sv_GW at 900 eV": 161.8}, "error_in_%": {"F and Fe at 400 eV": 19.4, "F and Fe_pv at 400 eV": 54.6, "F_h_GW and Fe_sv_GW at 900 eV": 23.3}}, {"distance_Å": 0.8, "all_electrons_eV": 76.48, "VASP_eV": {"F and Fe at 400 eV": 93.05, "F and Fe_pv at 400 eV": 114.6, "F_h_GW and Fe_sv_GW at 900 eV": 87.95}, "error_in_%": {"F and Fe at 400 eV": 21.7, "F and Fe_pv at 400 eV": 49.8, "F_h_GW and Fe_sv_GW at 900 eV": 15.0}}, {"distance_Å": 0.9, "all_electrons_eV": 44.67, "VASP_eV": {"F and Fe at 400 eV": 53.04, "F and Fe_pv at 400 eV": 62.08, "F_h_GW and Fe_sv_GW at 900 eV": 48.76}, "error_in_%": {"F and Fe at 400 eV": 18.7, "F and Fe_pv at 400 eV": 39.0, "F_h_GW and Fe_sv_GW at 900 eV": 9.1}}, {"distance_Å": 1.0, "all_electrons_eV": 24.6, "VASP_eV": {"F and Fe at 400 eV": 28.16, "F and Fe_pv at 400 eV": 31.29, "F_h_GW and Fe_sv_GW at 900 eV": 26.04}, "error_in_%": {"F and Fe at 400 eV": 14.5, "F and Fe_pv at 400 eV": 27.2, "F_h_GW and Fe_sv_GW at 900 eV": 5.8}}, {"distance_Å": 1.1, "all_electrons_eV": 11.81, "VASP_eV": {"F and Fe at 400 eV": 13.27, "F and Fe_pv at 400 eV": 14.21, "F_h_GW and Fe_sv_GW at 900 eV": 12.21}, "error_in_%": {"F and Fe at 400 eV": 12.4, "F and Fe_pv at 400 eV": 20.3, "F_h_GW and Fe_sv_GW at 900 eV": 3.4}}, {"distance_Å": 1.2, "all_electrons_eV": 3.845, "VASP_eV": {"F and Fe at 400 eV": 4.604, "F and Fe_pv at 400 eV": 4.866, "F_h_GW and Fe_sv_GW at 900 eV": 3.928}, "error_in_%": {"F and Fe at 400 eV": 19.7, "F and Fe_pv at 400 eV": 26.6, "F_h_GW and Fe_sv_GW at 900 eV": 2.2}}, {"distance_Å": 1.3, "all_electrons_eV": -0.937, "VASP_eV": {"F and Fe at 400 eV": -0.424, "F and Fe_pv at 400 eV": -0.366, "F_h_GW and Fe_sv_GW at 900 eV": -0.917}}, {"distance_Å": 1.4, "all_electrons_eV": -3.666, "VASP_eV": {"F and Fe at 400 eV": -3.323, "F and Fe_pv at 400 eV": -3.331, "F_h_GW and Fe_sv_GW at 900 eV": -3.659}}, {"distance_Å": 1.5, "all_electrons_eV": -5.104, "VASP_eV": {"F and Fe at 400 eV": -4.898, "F and Fe_pv at 400 eV": -4.924, "F_h_GW and Fe_sv_GW at 900 eV": -5.101}}, {"distance_Å": 1.6, "all_electrons_eV": -5.753, "VASP_eV": {"F and Fe at 400 eV": -5.635, "F and Fe_pv at 400 eV": -5.658, "F_h_GW and Fe_sv_GW at 900 eV": -5.75}}, {"distance_Å": 1.8, "all_electrons_eV": -5.837, "VASP_eV": {"F and Fe at 400 eV": -5.785, "F and Fe_pv at 400 eV": -5.798, "F_h_GW and Fe_sv_GW at 900 eV": -5.832}}, {"distance_Å": 2.0, "all_electrons_eV": -5.273, "VASP_eV": {"F and Fe at 400 eV": -5.24, "F and Fe_pv at 400 eV": -5.252, "F_h_GW and Fe_sv_GW at 900 eV": -5.264}}]}, "run_times": ["a free atom's levels in PySCF, in r²SCAN and then Hartree–Fock, to choose its frozen core, 2 runs (1 atoms): 3 to 9 s each on 16 vCPUs (AMD EPYC).", "all-electron runs of a free atom in PySCF: a search of its configurations in r²SCAN, and then LDA, PBE0, ωB97M-V, Hartree–Fock, MP2 and CCSD(T), 2 runs (1 atoms): 5 to 132 s each on 16 vCPUs (AMD EPYC).", "all-electron runs of the pair at each distance in PySCF: a search of its configurations in r²SCAN, and then LDA, PBE0, ωB97M-V, Hartree–Fock, MP2 and CCSD(T) (2 atoms): 3,466 s on 16 vCPUs (Intel Xeon).", "a search of the pair's configurations, in all-electron Hartree–Fock in PySCF (2 atoms): 227 s on 16 vCPUs (Intel Xeon).", "all-electron runs of a free atom in PySCF, from each high-spin filling of its s and d orbitals: r²SCAN, LDA, PBE0, ωB97M-V, Hartree–Fock, MP2 and CCSD(T) (1 atoms): 222 s on 16 vCPUs (Intel Xeon).", "all-electron r²SCAN single points without spin in PySCF, of the pair and its atoms (2 atoms): 74 s on 16 vCPUs (AMD EPYC)."]}